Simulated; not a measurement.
{"material": "amorphous Zr₀.₉Hf₀.₁O₂ on GaN", "family": "amorphous insulators on GaN and silicon carbide", "design": {"channel": "GaN", "host": "Zr", "guest": "Hf", "share": 0.1, "nitrogen": 0}, "what": "one cell of amorphous Zr₀.₉Hf₀.₁O₂", "formula": "Hf3Zr30O66", "method": "Quenched from the melt with the learned potential PET-MAD, which also gave the vibrations, and relaxed with its cell in r²SCAN (our DFT code). The gap with vibrations is from one snapshot, so its difference from the gap at rest is noisy. A gap is at Γ. It passes over one filled level for every 20 anions, and up to as many empty ones that are spread over fewer than ten atoms. The optical permittivity is from r²SCAN in VASP.", "check_against_measurements": {"summary": "Barriers for holes were compared with 18 photoemission values from three groups, mostly of simple oxides on GaN. A change of insulator within one group's values was 0.63 eV off, against 1.03 eV for predicting no change, but among the metal oxides alone it was hardly better than predicting no change. Barriers for electrons failed the same check (1.6 eV off, no better than no change), and oxynitrides, the interface's own dipole and the other properties are unchecked.", "properties": {"barrier for holes": {"bar": "missed, with an error in a change of 0.63 eV, where 0.5 was allowed and predicting no change gives 1.03", "least_change_taken_as_resolved": "0.65 eV"}}, "failed": {"barrier for electrons": "an error in a change of 1.63 eV, against a bar of 0.50 and 1.60 for predicting no change"}}, "caveats": ["The hybrid's gaps of these glasses can miss those of real films by about 2 eV either way. Silica's is 9.9 eV against a measured 8.9 (Afanas'ev and Stesmans, 2000), and MgO's barriers on GaN are 2.3 eV for holes and 0.1 for electrons, against a measured 1.2 and 2.8 (Supardan and colleagues, 2019)."], "caution": "Some of these results are doubtful; see the notes after them.", "quench_ps": 14.1, "partly_crystallised": false, "density_g_cm3": 5.469, "optical_permittivity_zz": 4.433, "gap_ev": {"r2scan": 4.188, "hse06": 5.262, "dielectric_dependent_pbe0": 5.797, "dielectric_dependent_pbe0_with_vibrations": 5.249}, "cations": {"Hf": {"anions_around": 6.0, "median_bond_angstrom": 2.072}, "Zr": {"anions_around": 6.367, "median_bond_angstrom": 2.13}}, "largest_force_left_ev_angstrom": 0.047, "structure_from_learned_potential": {"lattice_angstrom": [[10.946, 0.0, 0.0], [0.0, 10.946, 0.0], [0.0, 0.0, 10.946]], "sites_fractional": [["O", 0.531, 0.5796, 0.8593], ["Zr", 0.3634, 0.7542, 0.5404], ["Zr", 0.4483, 0.1727, 0.7536], ["O", 0.3089, 0.1474, 0.6328], ["O", 0.8299, 0.4929, 0.7567], ["O", 0.3068, 0.9784, 0.2793], ["O", 0.2797, 0.613, 0.1994], ["Zr", 0.4528, 0.396, 0.5178], ["O", 0.1663, 0.804, 0.1914], ["O", 0.942, 0.7259, 0.8602], ["Zr", 0.0653, 0.7826, 0.7467], ["O", 0.5163, 0.6575, 0.1857], ["O", 0.8024, 0.4323, 0.5201], ["O", 0.4523, 0.795, 0.7141], ["O", 0.9131, 0.8346, 0.098], ["Zr", 0.6994, 0.4106, 0.3475], ["O", 0.9877, 0.896, 0.6154], ["O", 0.201, 0.6704, 0.46], ["Zr", 0.8225, 0.851, 0.9311], ["O", 0.0514, 0.3074, 0.9798], ["O", 0.5791, 0.525, 0.4531], ["Zr", 0.1784, 0.2625, 0.6988], ["O", 0.588, 0.2809, 0.4171], ["O", 0.8388, 0.2418, 0.0606], ["Zr", 0.6004, 0.6979, 0.3614], ["O", 0.3725, 0.5619, 0.5955], ["O", 0.2747, 0.9098, 0.5551], ["O", 0.8605, 0.0017, 0.3151], ["Zr", 0.3287, 0.8482, 0.8443], ["O", 0.3335, 0.2379, 0.1556], ["Zr", 0.9018, 0.871, 0.4496], ["Zr", 0.122, 0.6371, 0.2905], ["O", 0.4271, 0.3696, 0.7121], ["O", 0.831, 0.1983, 0.5539], ["O", 0.0088, 0.6381, 0.6136], ["O", 0.9193, 0.9792, 0.8411], ["O", 0.0582, 0.1584, 0.7919], ["Zr", 0.8346, 0.6702, 0.1618], ["O", 0.262, 0.3639, 0.5194], ["O", 0.5552, 0.7865, 0.5176], ["O", 0.6719, 0.3825, 0.8704], ["Zr", 0.9571, 0.1407, 0.9496], ["Zr", 0.1629, 0.5237, 0.5758], ["O", 0.0738, 0.9515, 0.3891], ["O", 0.9925, 0.5709, 0.1665], ["Zr", 0.3568, 0.8028, 0.1853], ["Zr", 0.9733, 0.2957, 0.4569], ["O", 0.7279, 0.7067, 0.0099], ["Zr", 0.7058, 0.9882, 0.2218], ["Zr", 0.9329, 0.0717, 0.6746], ["O", 0.2895, 0.2314, 0.8591], ["Zr", 0.0362, 0.9292, 0.2056], ["O", 0.0978, 0.209, 0.3515], ["O", 0.6529, 0.9067, 0.8536], ["Zr", 0.7094, 0.5697, 0.8836], ["O", 0.4964, 0.9424, 0.1368], ["O", 0.8282, 0.1886, 0.7968], ["O", 0.391, 0.432, 0.3286], ["O", 0.3438, 0.1812, 0.3932], ["O", 0.0705, 0.141, 0.5644], ["Zr", 0.2153, 0.051, 0.4612], ["Zr", 0.4273, 0.5073, 0.1608], ["O", 0.0341, 0.3727, 0.6095], ["Zr", 0.6258, 0.8543, 0.6718], ["O", 0.5972, 0.145, 0.1392], ["Hf", 0.5671, 0.0167, 0.9778], ["O", 0.7261, 0.7015, 0.7311], ["Zr", 0.8343, 0.5996, 0.6033], ["Zr", 0.9549, 0.391, 0.1234], ["O", 0.8089, 0.4867, 0.0487], ["Hf", 0.2332, 0.3283, 0.3237], ["Zr", 0.7629, 0.3272, 0.7073], ["Zr", 0.4357, 0.1043, 0.2507], ["O", 0.5451, 0.0356, 0.6453], ["O", 0.6013, 0.2599, 0.6432], ["O", 0.7818, 0.7322, 0.4878], ["O", 0.7666, 0.9711, 0.5736], ["Zr", 0.6674, 0.2973, 0.0344], ["O", 0.7068, 0.8107, 0.2547], ["O", 0.4137, 0.7569, 0.3589], ["Zr", 0.3702, 0.5267, 0.7907], ["O", 0.9622, 0.7516, 0.3156], ["O", 0.3589, 0.7746, 0.0013], ["O", 0.1997, 0.4471, 0.7517], ["O", 0.0494, 0.0634, 0.0847], ["Hf", 0.2384, 0.3113, 0.0158], ["O", 0.2357, 0.6909, 0.7404], ["O", 0.0931, 0.4639, 0.3934], ["O", 0.7415, 0.5806, 0.2916], ["O", 0.5656, 0.1862, 0.9109], ["O", 0.1601, 0.9047, 0.8365], ["O", 0.7503, 0.9987, 0.0408], ["O", 0.8696, 0.3419, 0.2932], ["Zr", 0.6502, 0.1184, 0.5207], ["O", 0.3474, 0.4559, 0.9887], ["O", 0.5871, 0.0408, 0.3618], ["O", 0.1495, 0.3895, 0.1685], ["O", 0.5949, 0.4004, 0.1702], ["O", 0.4182, 0.0103, 0.8656]]}, "structure_after_r2scan": {"lattice_angstrom": [[10.947, 0.108, -0.023], [0.108, 11.128, 0.032], [-0.023, 0.032, 10.789]], "sites_fractional": [["O", 0.5234, 0.5772, 0.8762], ["Zr", 0.3635, 0.7514, 0.5424], ["Zr", 0.4489, 0.1703, 0.7501], ["O", 0.3063, 0.1443, 0.6309], ["O", 0.827, 0.4911, 0.7629], ["O", 0.3069, 0.9755, 0.2817], ["O", 0.2807, 0.6155, 0.1932], ["Zr", 0.4547, 0.3975, 0.5185], ["O", 0.1659, 0.805, 0.1944], ["O", 0.9431, 0.7323, 0.8507], ["Zr", 0.0723, 0.7783, 0.7404], ["O", 0.5188, 0.6567, 0.1831], ["O", 0.8, 0.4339, 0.525], ["O", 0.461, 0.7923, 0.7115], ["O", 0.9157, 0.832, 0.0981], ["Zr", 0.6989, 0.4141, 0.3458], ["O", 0.9895, 0.8975, 0.6175], ["O", 0.2, 0.6699, 0.4634], ["Zr", 0.8264, 0.8534, 0.9302], ["O", 0.0482, 0.3076, 0.9808], ["O", 0.5768, 0.5266, 0.4515], ["Zr", 0.1775, 0.2608, 0.6981], ["O", 0.5921, 0.2855, 0.4153], ["O", 0.8359, 0.2482, 0.0628], ["Zr", 0.5973, 0.6965, 0.3594], ["O", 0.3741, 0.5589, 0.595], ["O", 0.2729, 0.9053, 0.5584], ["O", 0.8577, 0.9957, 0.3131], ["Zr", 0.3332, 0.8493, 0.838], ["O", 0.3276, 0.2314, 0.1517], ["Zr", 0.9014, 0.8703, 0.4527], ["Zr", 0.1245, 0.6387, 0.2901], ["O", 0.4271, 0.3684, 0.7139], ["O", 0.8313, 0.2007, 0.5539], ["O", 0.0101, 0.6328, 0.6147], ["O", 0.9187, 0.9867, 0.8467], ["O", 0.0578, 0.1598, 0.7939], ["Zr", 0.8355, 0.6718, 0.1637], ["O", 0.2664, 0.3612, 0.5195], ["O", 0.5497, 0.8001, 0.5062], ["O", 0.6684, 0.3826, 0.8737], ["Zr", 0.955, 0.1447, 0.9525], ["Zr", 0.1644, 0.5197, 0.5729], ["O", 0.0727, 0.9547, 0.3907], ["O", 0.9949, 0.5728, 0.1698], ["Zr", 0.3554, 0.8037, 0.1845], ["Zr", 0.9725, 0.2942, 0.4577], ["O", 0.7304, 0.7126, 0.0085], ["Zr", 0.7001, 0.9836, 0.2223], ["Zr", 0.9343, 0.0726, 0.6765], ["O", 0.2898, 0.2304, 0.8579], ["Zr", 0.0341, 0.9294, 0.2069], ["O", 0.0991, 0.2127, 0.3513], ["O", 0.6583, 0.9077, 0.8461], ["Zr", 0.7035, 0.5704, 0.8906], ["O", 0.4997, 0.9396, 0.1376], ["O", 0.8278, 0.1922, 0.7975], ["O", 0.3907, 0.4289, 0.3229], ["O", 0.3438, 0.1777, 0.3919], ["O", 0.0703, 0.1406, 0.565], ["Zr", 0.2167, 0.0489, 0.462], ["Zr", 0.4275, 0.5107, 0.1557], ["O", 0.0356, 0.3721, 0.6085], ["Zr", 0.6346, 0.8491, 0.6615], ["O", 0.591, 0.1417, 0.1361], ["Hf", 0.5674, 0.0122, 0.9728], ["O", 0.7157, 0.6917, 0.7346], ["Zr", 0.8349, 0.5967, 0.6094], ["Zr", 0.9553, 0.3968, 0.1236], ["O", 0.8144, 0.4991, 0.0503], ["Hf", 0.2347, 0.3274, 0.3233], ["Zr", 0.759, 0.3298, 0.709], ["Zr", 0.4314, 0.1008, 0.248], ["O", 0.5475, 0.037, 0.6419], ["O", 0.5993, 0.2602, 0.6421], ["O", 0.7778, 0.7418, 0.5073], ["O", 0.7701, 0.9762, 0.574], ["Zr", 0.6607, 0.2884, 0.0334], ["O", 0.7073, 0.8089, 0.2594], ["O", 0.4073, 0.747, 0.3574], ["Zr", 0.3684, 0.5233, 0.7937], ["O", 0.963, 0.751, 0.3217], ["O", 0.3586, 0.7795, 0.9994], ["O", 0.1993, 0.4454, 0.7528], ["O", 0.0481, 0.0632, 0.0877], ["Hf", 0.2353, 0.3117, 0.0138], ["O", 0.245, 0.6883, 0.7423], ["O", 0.0992, 0.4659, 0.3921], ["O", 0.7451, 0.5834, 0.298], ["O", 0.569, 0.179, 0.9042], ["O", 0.162, 0.9011, 0.8289], ["O", 0.7487, 0.9981, 0.0415], ["O", 0.8715, 0.3479, 0.2951], ["Zr", 0.6516, 0.1215, 0.5202], ["O", 0.3439, 0.4521, 0.988], ["O", 0.5865, 0.0458, 0.3613], ["O", 0.1502, 0.3929, 0.1666], ["O", 0.5975, 0.4015, 0.1666], ["O", 0.418, 0.0096, 0.8621]]}, "notes_on_the_results": {"known_limit": "Against 12 measured cases on GaN and SiC, ten of this method's conduction edges were within about 0.8 eV, as often high as low. MgO's was about 3 eV too low, and that of an oxide of Al and Ti 1.5 eV too high. So a change in the barrier for electrons between insulators was no better than predicting none. "}, "run_times": ["r²SCAN and HSE06 on the channel's crystal in our DFT code (4 atoms): 11 s on 16 vCPUs (Intel Xeon).", "melt, quench and vibrations of the glass with PET-MAD, 6 runs (99 atoms): 2,124 to 2,845 s each on 4 vCPUs (AMD EPYC).", "r²SCAN relaxation of the glass in our DFT code, 6 runs (99 atoms): 138 to 307 s each on 16 vCPUs (AMD EPYC).", "levels of the glass in our DFT code, once with HSE06 and twice with dielectric-dependent PBE0, 6 runs (99 atoms): 221 to 571 s each on 16 vCPUs (AMD EPYC, Intel Xeon).", "melt and quench of the insulator on the channel with PET-MAD, 10 runs (282 atoms): 1,167 to 2,170 s each on 16 vCPUs (AMD EPYC, Intel Xeon).", "r²SCAN relaxation of the stack in our DFT code, 10 runs (372 atoms): 311 to 715 s each on 16 vCPUs (AMD EPYC, Intel Xeon)."]}